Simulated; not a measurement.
{"formula": "Fe3Co3Ga2", "space_group": "Pmmm", "property": "magnetocrystalline anisotropy and orbital moments", "method": {"name": "r²SCAN with spin–orbit coupling, in the projected form, by second variation, summed by tetrahedra", "program": "dft", "known_error": "On 20 ferromagnetic metals in our tests, given their measured structures and orders, it had the measured easy direction for 16 and the anisotropy constant within a factor of two for 10, but another order can reverse its sign. r²SCAN has no unique form for spins that can tilt. On 60 random magnets with small cells, in the DFT code but with smearing, older PAW data and coarser k-meshes, the spin–orbit part in its multicollinear form, which we trust less, differed from the projected form's by a median of 21%, and had the other sign for 6. In the projected form, second variation came within 10% of self-consistent runs for 56 of the 58 of those that had both."}, "notes": ["The anisotropy field is 2K/M, the magnetic hardness is √(K/μ₀M²), and the bound on the energy product is for a coercivity as large as that field.", "The anisotropy is for 0 K, and includes the dipolar energy. We haven't tested the orbital moments against measurements.", "An element's sites are numbered as they come in the structure.", "The remaining notes are on the crystal's structure and ground state.", "r²SCAN puts the magnetic metals Cr, Fe and Co too low in energy beside many of their compounds, so one that has been made can seem unstable, most of all where that element is among its competing phases.", "r²SCAN can give a metal moments that are too large, or that the real one lacks, and can choose the wrong order."], "structure": {"cell": {"a": 3.953, "b": 3.998, "c": 5.942}, "sites": [["Fe", "1a", 0, 0, 0], ["Fe", "2s", 0.5, 0, 0.2529], ["Co", "1c", 0, 0, 0.5], ["Co", "1f", 0.5, 0.5, 0], ["Co", "1h", 0.5, 0.5, 0.5], ["Ga", "2r", 0, 0.5, 0.2575]], "relaxed_in": "r²SCAN", "starting_structure": "a calculated one from the Alexandria database"}, "values": {"anisotropy_constant_MJ_per_m3": 0.58, "anisotropy_energy_meV_per_magnetic_atom": 0.057, "easy_axis": "b", "hard_axis": "c", "direction_is_clear_of_the_k_point_error": true, "anisotropy_field_T": 0.98, "magnetic_hardness_parameter": 0.57, "bound_on_the_energy_product_kJ_per_m3": 449, "spin_magnetisation_T": 1.5, "orbital_moments_μB": {"spins along b": {"Fe1": 0.059, "Fe2": 0.05, "Co1": 0.058, "Co2": 0.066, "Co3": 0.041}, "spins along a": {"Fe1": 0.056, "Fe2": 0.048, "Co1": 0.044, "Co2": 0.067, "Co3": 0.061}}}, "ground_state": {"method": "r²SCAN", "program": "dft", "energy_above_hull_meV_per_atom": 61, "magnetic_order": "ferromagnetic"}, "notes_on_the_results": {"notes": ["Spin–orbit coupling is added to the collinear state by second variation. In r²SCAN the spin moments within atomic spheres are Fe1 2.64, Fe2 2.95, Co1 1.44, Co2 1.59, Co3 1.42, Ga −0.08 μB. The magnetic atoms are taken to be those of Fe1, Fe2, Co1, Co2 and Co3.", "The easiest direction is b. Spins along a cost 0.057 meV per magnetic atom more, and along c, the hardest, 0.059. The barrier between the first two is K = 0.58 MJ/m³, to within about 0.02 from the k-points and how they are summed.", "In meV per magnetic atom, the energy along a less that along b is made of +0.067 from spin–orbit coupling in second variation with smearing, +0.003 from removing the smearing and −0.012 from the dipolar fields between the atoms (without a sample's shape). Half the change in each element's spin–orbit energy is Fe +0.064, Co +0.004, Ga −0.001. That splits what two elements cause together equally between them, and would add up to the first part if second order were exact.", "Orbital moments are means over a site's atoms, projected on orthogonalised (Löwdin) atomic orbitals, in second variation, and positive where parallel to the atom's spin.", "The dipolar part is summed over the spin density of the run without spin–orbit coupling. It leaves out each atom's field on itself, taking an atom to be all the points that lie nearest to it.", "In its projected form, r²SCAN sees the spin density only along the direction that is being tested, so a tilt of the spins away from that direction has no exchange field.", "The finest k-mesh has 4,000 points. The directions' energies are summed on it by tetrahedra, which have no smearing but converge more slowly with the k-mesh. The density, the spin and orbital moments and the elements' shares have a Gaussian smearing of 0.1 eV. The PAW data and the cutoff, of 561 eV, are the defaults of the DFT code."]}, "run_times": {"this_property": ["r²SCAN single point (8 atoms, 500 k-points, spin-polarised): 61 s on 4 vCPUs (Intel Xeon).", "NumPy and SciPy, dipolar sum over the spin density: 4 s on 4 vCPUs (Intel Xeon).", "r²SCAN single point with force-theorem magnetic anisotropy, continued from the converged state (8 atoms, 500 k-points, 4,000-point k-mesh for the non-self-consistent bands, spin-polarised): 7.6 min on 4 vCPUs (Intel Xeon).", "Together these used 35 vCPU-minutes."]}}